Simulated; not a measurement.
{"formula": "TiNiCuIn", "space_group": "F-43m", "property": "Bader charges", "method": {"name": "r²SCAN, with Bader's analysis of the density", "program": "our DFT code", "known_error": "In our tests on over 100 crystals, our DFT code's and VASP's mean charges of an element differed by 0.01 e in the median, and by about 0.3 e at most, in perchlorates, where our DFT code's match a calculation with all the electrons."}, "notes": ["A Bader charge is not an oxidation state: in a salt it's usually smaller, and in an alloy it also counts how the atoms share the space.", "Our own script averages the atoms' charges, and gives any maximum of the density on a bond between two like atoms of a non-metal or metalloid to those atoms.", "Electrons between the atoms, as in an electride, count as an atom's unless the density has a maximum there."], "values": {"mean_charges_e": {"Ti": 1.35, "Ni": -0.84, "Cu": -0.54, "In": 0.03}, "mean_basin_volumes_Å3": {"Ti": 10.5, "Ni": 15.4, "Cu": 14.3, "In": 17.2}}, "structure": {"cell": {"a": 6.126}, "sites": [["Ti", "4a", 0, 0, 0], ["Ni", "4c", 0.25, 0.25, 0.25], ["Cu", "4d", 0.75, 0.75, 0.75], ["In", "4b", 0.5, 0.5, 0.5]], "relaxed_in": "r²SCAN", "starting_structure": "a calculated one from the Open Quantum Materials Database"}, "ground_state": {"method": "r²SCAN", "program": "our DFT code", "energy_above_hull_meV_per_atom": 12, "magnetic_order": "none"}, "run_times": {"this_property": ["Our DFT code, r²SCAN single point with Bader charges (4 atoms, 15×15×15 k-mesh): 15 s on 4 vCPUs (AMD EPYC)."]}}